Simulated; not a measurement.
{"formula": "ZnTiSb(PO4)3", "space_group": "R3c", "property": "electric field gradients and quadrupole couplings", "method": {"name": "r²SCAN", "program": "dft", "known_error": "In our tests on 74 crystals, 83 quadrupole couplings of various elements lay typically 10% from the measured ones, and within 25% four times in five, though small ones can be far off."}, "notes": ["The gradients are for atoms at rest. Vzz is the tensor's principal value of largest size. A coupling is the size of eQVzz/h, for the isotope's tabulated quadrupole moment Q (Stone, IAEA, INDC(NDS)-0833, 2021). A site's number counts its element's sites in the structure's order.", "Spin–orbit coupling is left out, which can move the gradients at and beside Sb. In our tests it moved some heavy elements' by next to nothing, and Bi's in Bi₂Se₃ by over half.", "The remaining notes are on the crystal's structure and ground state.", "The gap in r²SCAN is typically 20 to 30% too narrow, by our tests."], "caution": "Some of these results are doubtful; see the notes after them.", "values": {"sites": {"Zn": {"Vzz_1e21_V_per_m2": -2.76, "asymmetry": 0.0, "isotope": "67Zn", "quadrupole_coupling_size_MHz": 8.13, "highest_NQR_line_MHz": 2.44}, "Ti": {"Vzz_1e21_V_per_m2": 1.08, "asymmetry": 0.0, "isotope": "49Ti", "quadrupole_coupling_size_MHz": 6.46, "highest_NQR_line_MHz": 1.38}, "Sb": {"Vzz_1e21_V_per_m2": -15.6, "asymmetry": 0.0, "Vzz_axis": "along c", "isotope": "121Sb", "quadrupole_coupling_size_MHz": 204, "highest_NQR_line_MHz": 61.3}, "P": {"Vzz_1e21_V_per_m2": -2.73, "asymmetry": 0.68}, "O1": {"Vzz_1e21_V_per_m2": 10.4, "asymmetry": 0.91, "isotope": "17O", "quadrupole_coupling_size_MHz": 6.43, "highest_NQR_line_MHz": 1.72}, "O2": {"Vzz_1e21_V_per_m2": 7.34, "asymmetry": 0.62, "isotope": "17O", "quadrupole_coupling_size_MHz": 4.54, "highest_NQR_line_MHz": 1.28}, "O3": {"Vzz_1e21_V_per_m2": 10.3, "asymmetry": 0.1, "isotope": "17O", "quadrupole_coupling_size_MHz": 6.39, "highest_NQR_line_MHz": 1.91}, "O4": {"Vzz_1e21_V_per_m2": 9.33, "asymmetry": 0.83, "isotope": "17O", "quadrupole_coupling_size_MHz": 5.78, "highest_NQR_line_MHz": 1.57}}}, "structure": {"cell": {"a": 8.827, "c": 19.518}, "sites": [["Zn", "6a", 0, 0, -0.0005], ["Ti", "6a", 0, 0, 0.1549], ["Sb", "6a", 0, 0, 0.3403], ["P", "18b", 0.0027, 0.3198, 0.2557], ["O", "18b", -0.002, 0.1669, 0.9191], ["O", "18b", 0.0035, 0.2549, 0.3266], ["O", "18b", 0.005, 0.1934, 0.1998], ["O", "18b", 0.1665, 0.0015, 0.5773]], "relaxed_in": "r²SCAN", "starting_structure": "a calculated one from the Materials Project"}, "ground_state": {"method": "r²SCAN", "program": "dft", "energy_above_hull_meV_per_atom": 93, "magnetic_order": "none"}, "notes_on_the_results": {"notes": ["By Löwdin's projections, Sb's p orbital along the axis of Vzz holds 0.66 electrons, and the two across it 0.51 each on average. These counts move charge from anions to cations, so they compare only between sites with like neighbours, and to about 0.03 electron. In our tests an imbalance of under 0.2 electron followed the gradient poorly.", "Where the asymmetry is near 1, Vzz's sign and axis say little."]}, "run_times": {"this_property": ["r²SCAN single point with electric field gradients (36 atoms, 108 k-points): 19 s on 16 vCPUs (Intel Xeon).", "r²SCAN single point (36 atoms, 108 k-points): 24 s on 16 vCPUs (Intel Xeon).", "Together these used 11 vCPU-minutes."]}}